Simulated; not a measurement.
{"title": "Ge in place of Si, by its depth in H-covered Si(001)-2×1, strained by +3.0% in its plane", "sort": "surface segregation", "process": "epitaxy on Si from the vapour, or its doping, pretreatment or contamination", "equation": "Ge (deep) + Si (shallow) → Ge (shallow) + Si (deep)", "surface": "H-covered Si(001)-2×1, strained by +3.0% in its plane: rows of dimers, eight to a cell. Each dangling bond bears H.", "series": [{"series": "surface segregation, as the strain changes (dopant: Ge; crystal: Si; face: (001)-2×1; cover: H)", "what_changes": "the strain", "here": "strained by +3.0% in its plane"}, {"series": "surface segregation, as the cover changes (dopant: Ge; crystal: Si; face: (001)-2×1; strain: strained by +3.0% in its plane)", "what_changes": "the cover", "here": "H"}, {"series": "surface segregation, as the dopant changes (crystal: Si; face: (001)-2×1; cover: H; strain: strained by +3.0% in its plane)", "what_changes": "the dopant", "here": "Ge"}], "method": {"slab": "The slab has 14 atomic layers, and was built, before its strain, at the bulk's r²SCAN+rVV10 lattice constants. Its lowest two layers are held, as is the underside's ending of H. The top's reconstruction and cover were chosen, and weren't tested against others. The dopant was relaxed from the lattice's sites. No other form, such as an interstitial, was searched for. For this record DFT relaxed all but the 64 held atoms of the slab's 272 (GeSi₂₂₃H₄₈), in a periodic cell of 15.84 by 15.84 Å at 90° (2.51 nm²) that is 32.5 Å high.", "dft": "Plane-wave PAW DFT in our DFT code, with a cutoff of 510 eV (around which the plane waves fade out), the single k-point (0.25, 0.25), Gaussian smearing of 0.02 eV and a dipole correction. Structures were converged on r²SCAN+rVV10's own forces, to 0.03 eV/Å unless a doubt says otherwise, by our optimiser, in which a learned potential only chooses the next point. Each energy is then a single point with a search for lower electronic states, magnetic ones included. The values in HSE06-D3(BJ), rev-vdW-DF2 and RPBE are such single points on r²SCAN+rVV10's structures, and not those methods' own minima or saddles. RPBE has no dispersion term, so can put a state that dispersion binds, as it does a large adsorbed molecule, far too high.", "search": "Each slab was relaxed by DFT from the built lattice, with no search for rebuilt forms, so a lower form may exist."}, "known_errors": ["This sort of step missed our check against measurements. Against 6 measured segregation enthalpies on Si(001) and Ge(001), r²SCAN+rVV10 was off by 0.29 eV on average (53% of their mean size), and too low in 4. On the same structures the error was 0.30 eV (53%) in HSE06-D3(BJ), 0.26 eV (47%) in rev-vdW-DF2, 0.28 eV (51%) in RPBE. Of 9 differences over 0.3 eV between those cases, r²SCAN+rVV10 had the right sign in 8, and was off by 0.39 eV (72%) on average. The references are all one laboratory's, from growth that may not have reached equilibrium, and no compound was checked.", "On our structures, mostly of non-metals, VASP's single points repeated 133 of r²SCAN+rVV10's barriers to 0.008 eV on average (1% of their mean size), and 159 reaction energies to 0.012 eV (1%). A finer k-mesh moved such values by under 0.01 eV on average (under 1%), and by 0.17 eV at most.", "Segregation energies can depend more on the k-mesh than that average, where the dopant gives a carrier. A dopant can also give its carrier to the surface's own states, and its energy then needn't have levelled off by the deep reference's layer.", "Energies are electronic ones, extrapolated to no smearing, with no zero-point, thermal or entropy terms and no spin–orbit coupling. They hold for this slab and coverage, and the slab's size wasn't varied for this case."], "values": [{"quantity": "segregation energy to the top atomic layer", "definition": "The neutral slab's energy with the Ge atom there, less that with it in the ninth atomic layer, so it's negative where the shallower site is favoured. There is one Ge atom to 251 Å² of the face, so neither state is the dilute bulk's. In a covered site the Ge atom starts bonded to that site's H.", "eV": {"r²SCAN+rVV10": 0.11, "HSE06-D3(BJ)": 0.1, "rev-vdW-DF2": 0.1, "RPBE": 0.09}, "agreement": "The slab's 3 methods with dispersion agree on the sign, and span 0.01 eV, or 9% of r²SCAN+rVV10's value. RPBE, without dispersion, has the same sign as r²SCAN+rVV10."}, {"quantity": "segregation energy to the second atomic layer", "definition": "As for the value before, at this site.", "eV": {"r²SCAN+rVV10": -0.02, "HSE06-D3(BJ)": -0.02, "rev-vdW-DF2": -0.03, "RPBE": -0.02}, "agreement": "The slab's 3 methods with dispersion agree on the sign, and span 0.01 eV."}, {"quantity": "segregation energy to the third atomic layer (between the dimer rows)", "definition": "As for the value before, at this site.", "eV": {"r²SCAN+rVV10": -0.04, "HSE06-D3(BJ)": -0.05, "rev-vdW-DF2": -0.05, "RPBE": -0.06}, "agreement": "The slab's 3 methods with dispersion agree on the sign, and span 0.01 eV. RPBE, without dispersion, has the same sign as r²SCAN+rVV10."}, {"quantity": "segregation energy to the third atomic layer (under a dimer row)", "definition": "As for the value before, at this site.", "eV": {"r²SCAN+rVV10": 0.04, "HSE06-D3(BJ)": 0.05, "rev-vdW-DF2": 0.04, "RPBE": 0.05}, "agreement": "The slab's 3 methods with dispersion agree on the sign, and span 0.01 eV. RPBE, without dispersion, has the same sign as r²SCAN+rVV10."}, {"quantity": "segregation energy to the fourth atomic layer (between the dimer rows)", "definition": "As for the value before, at this site.", "eV": {"r²SCAN+rVV10": -0.04, "HSE06-D3(BJ)": -0.04, "rev-vdW-DF2": -0.04, "RPBE": -0.05}, "agreement": "The slab's 3 methods with dispersion agree on the sign, and span 0.00 eV. RPBE, without dispersion, has the same sign as r²SCAN+rVV10."}, {"quantity": "segregation energy to the fourth atomic layer (under a dimer row)", "definition": "As for the value before, at this site.", "eV": {"r²SCAN+rVV10": 0.04, "HSE06-D3(BJ)": 0.04, "rev-vdW-DF2": 0.04, "RPBE": 0.04}, "agreement": "The slab's 3 methods with dispersion agree on the sign, and span 0.00 eV. RPBE, without dispersion, has the same sign as r²SCAN+rVV10."}, {"quantity": "segregation energy to the sixth atomic layer", "definition": "As for the value before, at this site.", "eV": {"r²SCAN+rVV10": 0.0, "HSE06-D3(BJ)": 0.0, "rev-vdW-DF2": 0.0, "RPBE": 0.0}, "agreement": "The slab's 3 methods with dispersion span 0.00 eV."}], "states": {"about": "All of these are r²SCAN+rVV10's, unless a key names another method. An atom's number is its place in the cell, and a bonded neighbour is any atom within about 1.3 times the sum of the covalent radii, which at a saddle can be a mere contact. Bader's charges are left out where their basins were doubtful, and on a slab with covalent bonds between like atoms, where their signs can mislead. Löwdin's are on another scale, and are too positive by the electrons that their orbitals miss, as their mean shows. A slab's gap and edges are those of the whole thin slab at its k-points, surface states and underside included, so they aren't the material's own. Those points omit Γ, so they can overstate even the slab's gap, and serve only to compare states. The dipole is the whole cell's, and is positive where its positive end is on top.", "each": [{"state": "Ge in the top atomic layer", "formula": "GeSi₂₂₃H₄₈", "forms_relaxed_by_dft": 1, "bonded_neighbours_Å": {"Ge11": "H271 1.54, Si27 2.43, Si23 2.43, Si12 2.46"}, "loewdin_charges_e": {"Ge11": 0.03, "mean of all atoms": 0.04}, "gap_eV": {"r²SCAN+rVV10": 1.05, "HSE06-D3(BJ)": 1.48}, "band_edges_from_the_vacuum_eV": {"r²SCAN+rVV10": {"highest_filled": -4.98, "lowest_empty": -3.93}, "HSE06-D3(BJ)": {"highest_filled": -5.2, "lowest_empty": -3.72}}, "dipole_e_Å": 0.15, "positions_Å": "Ge11 8.68 7.92 24.10; Si12 11.14 7.92 24.07; Si23 8.05 5.91 22.89; Si27 8.05 9.92 22.89; H271 8.17 7.92 25.55"}, {"state": "Ge in the second atomic layer", "formula": "GeSi₂₂₃H₄₈", "forms_relaxed_by_dft": 1, "bonded_neighbours_Å": {"Ge23": "Si39 2.42, Si7 2.43, Si11 2.43, Si38 2.45"}, "loewdin_charges_e": {"Ge23": -0.09, "mean of all atoms": 0.04}, "gap_eV": {"r²SCAN+rVV10": 1.05, "HSE06-D3(BJ)": 1.48}, "band_edges_from_the_vacuum_eV": {"r²SCAN+rVV10": {"highest_filled": -4.98, "lowest_empty": -3.93}, "HSE06-D3(BJ)": {"highest_filled": -5.2, "lowest_empty": -3.72}}, "dipole_e_Å": 0.14, "positions_Å": "Si7 8.71 3.92 24.10; Si11 8.71 7.95 24.10; Ge23 8.04 5.94 22.92; Si38 5.91 5.94 21.70; Si39 9.91 5.94 21.40"}, {"state": "Ge in the third atomic layer (between the dimer rows)", "formula": "GeSi₂₂₃H₄₈", "forms_relaxed_by_dft": 1, "bonded_neighbours_Å": {"Ge38": "Si58 2.45, Si54 2.45, Si23 2.46, Si22 2.46"}, "loewdin_charges_e": {"Ge38": -0.06, "mean of all atoms": 0.04}, "gap_eV": {"r²SCAN+rVV10": 1.05, "HSE06-D3(BJ)": 1.48}, "band_edges_from_the_vacuum_eV": {"r²SCAN+rVV10": {"highest_filled": -4.98, "lowest_empty": -3.93}, "HSE06-D3(BJ)": {"highest_filled": -5.2, "lowest_empty": -3.72}}, "dipole_e_Å": 0.15, "positions_Å": "Si22 3.79 5.94 22.92; Si23 8.09 5.94 22.92; Ge38 5.94 5.94 21.72; Si54 5.94 3.93 20.32; Si58 5.94 7.94 20.32"}, {"state": "Ge in the third atomic layer (under a dimer row)", "formula": "GeSi₂₂₃H₄₈", "forms_relaxed_by_dft": 1, "bonded_neighbours_Å": {"Ge39": "Si59 2.39, Si55 2.39, Si23 2.42, Si24 2.42"}, "loewdin_charges_e": {"Ge39": -0.08, "mean of all atoms": 0.04}, "gap_eV": {"r²SCAN+rVV10": 1.05, "HSE06-D3(BJ)": 1.48}, "band_edges_from_the_vacuum_eV": {"r²SCAN+rVV10": {"highest_filled": -4.98, "lowest_empty": -3.93}, "HSE06-D3(BJ)": {"highest_filled": -5.2, "lowest_empty": -3.72}}, "dipole_e_Å": 0.14, "positions_Å": "Si23 8.03 5.94 22.93; Si24 11.77 5.94 22.93; Ge39 9.90 5.94 21.40; Si55 9.90 3.93 20.10; Si59 9.90 7.95 20.10"}, {"state": "Ge in the fourth atomic layer (between the dimer rows)", "formula": "GeSi₂₂₃H₄₈", "forms_relaxed_by_dft": 1, "bonded_neighbours_Å": {"Ge58": "Si74 2.44, Si75 2.44, Si38 2.44, Si42 2.45"}, "loewdin_charges_e": {"Ge58": -0.07, "mean of all atoms": 0.04}, "gap_eV": {"r²SCAN+rVV10": 1.06, "HSE06-D3(BJ)": 1.48}, "band_edges_from_the_vacuum_eV": {"r²SCAN+rVV10": {"highest_filled": -4.98, "lowest_empty": -3.92}, "HSE06-D3(BJ)": {"highest_filled": -5.2, "lowest_empty": -3.71}}, "dipole_e_Å": 0.14, "positions_Å": "Si38 5.94 5.91 21.73; Si42 5.94 9.93 21.73; Ge58 5.94 7.92 20.34; Si74 3.98 7.92 18.88; Si75 7.90 7.92 18.88"}, {"state": "Ge in the fourth atomic layer (under a dimer row)", "formula": "GeSi₂₂₃H₄₈", "forms_relaxed_by_dft": 1, "bonded_neighbours_Å": {"Ge59": "Si39 2.40, Si43 2.40, Si75 2.40, Si76 2.40"}, "loewdin_charges_e": {"Ge59": -0.09, "mean of all atoms": 0.04}, "gap_eV": {"r²SCAN+rVV10": 1.06, "HSE06-D3(BJ)": 1.49}, "band_edges_from_the_vacuum_eV": {"r²SCAN+rVV10": {"highest_filled": -4.98, "lowest_empty": -3.92}, "HSE06-D3(BJ)": {"highest_filled": -5.2, "lowest_empty": -3.71}}, "dipole_e_Å": 0.14, "positions_Å": "Si39 9.90 5.91 21.42; Si43 9.90 9.93 21.42; Ge59 9.90 7.92 20.12; Si75 7.84 7.92 18.88; Si76 11.96 7.92 18.88"}, {"state": "Ge in the sixth atomic layer", "formula": "GeSi₂₂₃H₄₈", "forms_relaxed_by_dft": 1, "bonded_neighbours_Å": {"Ge87": "Si102 2.41, Si75 2.42, Si71 2.42, Si103 2.43"}, "loewdin_charges_e": {"Ge87": -0.07, "mean of all atoms": 0.04}, "gap_eV": {"r²SCAN+rVV10": 1.06, "HSE06-D3(BJ)": 1.48}, "band_edges_from_the_vacuum_eV": {"r²SCAN+rVV10": {"highest_filled": -4.98, "lowest_empty": -3.92}, "HSE06-D3(BJ)": {"highest_filled": -5.2, "lowest_empty": -3.71}}, "dipole_e_Å": 0.14, "positions_Å": "Si71 7.87 3.93 18.92; Si75 7.87 7.95 18.92; Ge87 7.88 5.94 17.57; Si102 5.91 5.94 16.19; Si103 9.93 5.94 16.26"}, {"state": "Ge in the ninth atomic layer", "formula": "GeSi₂₂₃H₄₈", "forms_relaxed_by_dft": 1, "bonded_neighbours_Å": {"Ge139": "Si122 2.41, Si151 2.42, Si155 2.42, Si123 2.42"}, "loewdin_charges_e": {"Ge139": -0.08, "mean of all atoms": 0.04}, "gap_eV": {"r²SCAN+rVV10": 1.06, "HSE06-D3(BJ)": 1.48}, "band_edges_from_the_vacuum_eV": {"r²SCAN+rVV10": {"highest_filled": -4.98, "lowest_empty": -3.92}, "HSE06-D3(BJ)": {"highest_filled": -5.2, "lowest_empty": -3.72}}, "dipole_e_Å": 0.14, "positions_Å": "Si122 5.91 7.92 14.91; Si123 9.93 7.92 14.96; Ge139 7.93 7.92 13.59; Si151 7.93 5.91 12.24; Si155 7.93 9.93 12.24"}]}, "run_times": ["r²SCAN+rVV10 relaxation in our DFT code, with the learned potential PET-MAD choosing the steps, 8 runs (272 atoms): 109 to 233 s each on 16 vCPUs (AMD EPYC, Intel Xeon).", "r²SCAN+rVV10 single point in our DFT code, with a search for lower electronic states, 8 runs (272 atoms): 208 to 480 s each on 16 vCPUs (AMD EPYC).", "rev-vdW-DF2 single point in our DFT code, with a search for lower electronic states, 8 runs (272 atoms): 136 to 274 s each on 16 vCPUs (AMD EPYC).", "RPBE single point in our DFT code, with a search for lower electronic states, 8 runs (272 atoms): 111 to 283 s each on 16 vCPUs (AMD EPYC, Intel Xeon).", "HSE06-D3(BJ) single point in our DFT code, with a search for lower electronic states, 8 runs (272 atoms): 32 to 37 s each on one H200."]}